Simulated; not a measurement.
{"step": "SiClI* → SiI* + Cl*", "face": "NiSi(010)", "about": "Part of a network of reactions for the thermal atomic layer deposition of NiSi on itself. The slab was cut from the crystal at rev-vdW-DF2's lattice (a = 5.156, b = 3.364, c = 5.600 Å), and is 6.7 Å thick, with its lowest 40% of atoms held and Ni and Si outermost. In rev-vdW-DF2 its surface energy is 16% above that of the lowest face that was tried, (111), at chemical potentials midway between those of the film's equilibria with its two neighbouring solids. In rev-vdW-DF2's tests of this slab with Cl, CO and an adatom, a finer k-mesh than the energies' moved an energy of adsorption by up to 0.01 eV (0.9%), a wider cell (where the site was the same) by 0.05 eV (3.9%), and more held layers by 0.03 eV (2.3%), where the percentages are of those energies' mean size. Large adsorbates in the wide cell also shift the top atoms sideways, by up to 0.5 Å, which those tests don't cover. ", "method": "Plane-wave PAW DFT in our DFT code. rev-vdW-DF2 made the structures and vibrations, from starts that learned potentials proposed, and r²SCAN+rVV10, optB88-vdW and RPBE are single points on those structures. optB88-vdW is close kin to rev-vdW-DF2, so their agreement shows little, and RPBE has no dispersion, so it binds large fragments too weakly. A star marks what is adsorbed. Each fragment is alone in its cell on a clean face, where a film that grows is crowded and rough. Energies are electronic, with no zero-point energy unless they say so. The slab is Ni40Si40, with its lowest 32 atoms held, in a cell of 1.16 nm² by 22.5 Å, with a dipole correction. Its k-mesh is 2×2 shifted for structures and 3×3 shifted for energies, which are extrapolated from a Gaussian smearing of 0.2 eV. Each energy had a search for lower electronic states. rev-vdW-DF2's also tested for a magnet, and the other methods have spin only where it found one. Wavenumbers are with the slab held still, so by the reduced mass the stretch of a bond to one of its atoms is too low, by up to about half where that atom is much the lighter. Reactants and products are each at their lowest found, and apart, from runs that aren't among those timed here. Atoms count as bonded within 1.22 times the sum of their covalent radii plus 0.1 Å, and hollows of different stacking aren't told apart.", "search": "The learned potential PET-MAD began 18 scans and 40 guesses with the bonds half made, and refined the lowest, which it also tried at 24 other places. Another learned potential climbed from 32 copies of the lowest tops. DFT tried 4 of the lowest paths, and a lower one may exist. Moves between sites and conformers are taken to be faster than the step. One calculator jumped between all these structures, which is the likely cause of any warning on its trajectory's energy.", "known_errors": ["Against 15 barriers of small molecules on Ru, Rh, Ir and NiAl, derived from measurements (three are those of functionals that match molecular beams, one of them RPBE), the mean absolute error was 0.41 eV (46% of the mean size) in rev-vdW-DF2, 0.50 (55%) in r²SCAN+rVV10, 0.35 (39%) in optB88-vdW and 0.16 (18%) in RPBE. On average rev-vdW-DF2 put the 7 from the gas 0.56 eV (77%) too low, the 5 splittings on the surface 0.29 eV (31%) too low and the 3 recombinations 0.28 eV (22%) too high. In rev-vdW-DF2, 29 differences between them of over 0.2 eV (0.87 on average) were 58% off, and 86% had the right sign. So rev-vdW-DF2 missed our pass mark (0.2 eV and 25%, with differences under 50% off and 85% right in sign). RPBE met it. Trends between faces are barely tested. No measured case had a halogen, a precursor or a large ligand, or was on Mo or a silicide.", "A random 162 steps were searched again on PET-MAD alone, about three times as hard and from another seed. In rev-vdW-DF2 its top was over 0.1 eV lower (about 14% of a typical barrier) in 24, and that much higher in 11. Only 10 of the lower ones were converged saddles that lead to the products, and those were at most 0.5 eV lower.", "As a test of the program alone, VASP made r²SCAN+rVV10 single points on the same structures for 1099 steps of smaller fragments without spin. Its barriers differed from our DFT code's by a mean 0.004 eV (0.6% of their mean size), and by at most 0.03."], "outcome": "The top is a saddle that was converged on DFT's forces, with a negative curvature along its mode. DFT relaxations from its two sides gave the structures before and after it. Those could stop at 0.05 eV/Å, so either may be a shelf and no true minimum.", "top_above_the_reactants_eV": {"rev-vdW-DF2": 0.61, "r²SCAN+rVV10": 0.74, "optB88-vdW": 0.62, "RPBE": 0.61, "range": "0.13 eV, 20% of their mean size (0.13 eV without RPBE)"}, "reaction_energy_eV": {"rev-vdW-DF2": -0.17, "r²SCAN+rVV10": -0.17, "optB88-vdW": -0.15, "RPBE": -0.29, "range": "0.14 eV, 72% of their mean size (0.02 eV without RPBE)", "signs": "agree"}, "rates": {"about": "By transition-state theory, at kT/h over the highest in free energy of the top and the two sides, with no tunnelling, diffusion or count of equivalent paths. Where two fragments meet, a constant is per site, and is to be multiplied by both coverages. The adsorbate's atoms vibrate harmonically on a rigid slab, with imaginary modes and those under 50 cm⁻¹ raised to that, which understates the entropy of what is loosely bound.", "°C": [200, 300, 400], "forward": {"rev-vdW-DF2_zero_point_change_to_the_top_eV": -0.02, "rev-vdW-DF2_prefactor_over_the_top_at_300_°C_per_s": "3.2e+12", "log10_rate_constant_per_s": {"rev-vdW-DF2": [6.1, 7.3, 8.1], "r²SCAN+rVV10": [4.8, 6.2, 7.1], "optB88-vdW": [6.1, 7.2, 8.0], "RPBE": [6.1, 7.3, 8.1], "range": [1.3, 1.1, 1.0], "range_without_RPBE": [1.3, 1.1, 1.0]}}, "backward": {"rev-vdW-DF2_zero_point_change_to_the_top_eV": -0.01, "rev-vdW-DF2_prefactor_over_the_top_at_300_°C_per_s": "3.0e+12", "log10_rate_constant_per_s": {"rev-vdW-DF2": [4.2, 5.7, 6.7], "r²SCAN+rVV10": [2.9, 4.6, 5.8], "optB88-vdW": [4.4, 5.8, 6.8], "RPBE": [2.9, 4.6, 5.8], "range": [1.5, 1.2, 1.0], "range_without_RPBE": [1.5, 1.2, 1.0]}}}, "in_rev-vdW-DF2": {"apart": {"SiClI*": "Si to 2 Si; I to 1 Ni", "Cl*": "Cl to 1 Si", "SiI*": "Si to 2 Ni and 2 Si"}, "along_the_path": {"before": {"eV_against_the_top_on_the_structures_mesh": -0.42, "parting_Cl1–Si2_Å": 2.16, "bonded": "Cl to 1 Ni; Si to 2 Si"}, "top": {"eV_against_the_top_on_the_structures_mesh": 0.0, "parting_Cl1–Si2_Å": 2.71, "bonded": "Cl to 1 Ni; Si to 1 Ni and 2 Si"}, "after": {"eV_against_the_top_on_the_structures_mesh": -0.42, "parting_Cl1–Si2_Å": 4.11, "bonded": "Cl to 2 Ni; Si to 2 Ni and 2 Si"}}, "at_the_top": {"bonds_to_the_slab_Å": {"Cl1–Ni(s)": [2.27], "Si2–Si(s)": [2.32, 2.34], "Si2–Ni(s)": [2.75]}, "own_bonds_Å": {"Cl1–Si2": 2.71, "Si2–I3": 2.47}, "bader_charge_e": -0.42, "bader_charges_e": {"Cl1": -0.56, "Si2": 0.54, "I3": -0.41}, "work_function_eV": {"clean": 5.01, "with_it": 5.24}, "d_band_centre_of_the_bonded_atoms_when_clean_eV": -1.77, "largest_move_of_a_slab_atom_Å": 0.3, "wavenumbers_cm-1": "163i 23 27 76 99 117 224 312 419", "structure_Å": "Cl1 0.00 0.00 2.11; Si2 2.16 -1.47 1.37; I3 3.02 -2.08 3.60; Ni(s) -1.06 -0.41 0.14; Si(s) 2.70 0.37 0.02; Si(s) 0.46 -2.17 -0.04; Ni(s) 4.01 -2.98 0.01"}}, "run_times": ["a search for a fragment's poses with the learned potential PET-MAD (83 atoms): 334 s on 16 vCPUs (Intel Xeon).", "a search for a step's saddles with the learned potential PET-MAD (83 atoms): 1,322 s on 16 vCPUs (Intel Xeon).", "rev-vdW-DF2 search for a saddle and its ends in our DFT code, with the learned potential PET-MAD choosing the steps, 2 runs (83 atoms): 588 to 615 s each on 16 vCPUs (AMD EPYC, Intel Xeon).", "rev-vdW-DF2 relaxation of a slab in our DFT code (80 atoms): 40 s on 16 vCPUs (Intel Xeon).", "rev-vdW-DF2 single point on a slab in our DFT code, with a search for lower electronic states, 3 runs (80 to 83 atoms): 25 to 362 s each on 16 vCPUs (AMD EPYC, Intel Xeon).", "r²SCAN+rVV10 single point on a slab in our DFT code, with a search for lower electronic states, 2 runs (80 to 83 atoms): 243 to 382 s each on 16 vCPUs (Intel Xeon).", "optB88-vdW single point on a slab in our DFT code, with a search for lower electronic states, 2 runs (80 to 83 atoms): 48 to 88 s each on 16 vCPUs (AMD EPYC, Intel Xeon).", "RPBE single point on a slab in our DFT code, with a search for lower electronic states, 2 runs (80 to 83 atoms): 28 to 35 s each on 16 vCPUs (AMD EPYC).", "searches for saddles and their ends with a learned potential, and not DFT (83 atoms): 18 s on one shared H100.", "rev-vdW-DF2 force constants of an adsorbate by finite differences in our DFT code (83 atoms): 224 s on 16 vCPUs (AMD EPYC)."]}